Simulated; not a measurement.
{"formula": "BaSrInWO6", "space_group": "C2/c", "property": "a calculation that gave no result", "of": {"calculation": "magnetocrystalline anisotropy", "settings": {"functional": "r2SCAN", "self-consistent": false}}, "method": {"name": "magnetocrystalline anisotropy, for the crystal as relaxed in r²SCAN+U (U = 3 eV on W)", "program": "dft"}, "notes": ["The remaining notes are on the crystal's structure and ground state.", "The gap in r²SCAN+U may be too narrow, but a U on Mo or W can also open a gap in a crystal that is really a metal.", "The magnetic orders were compared without spin–orbit coupling, which is strong on W, and can change which is lowest.", "r²SCAN+U can choose the wrong magnetic order, or give one to a crystal that really has none.", "A U can give moments to a compound with one d electron that really has none, as it does the metal SrVO₃, and VO₂, whose ions really pair."], "structure": {"cell": {"a": 8.242, "b": 8.125, "c": 8.25, "beta": 90.02}, "sites": [["Ba", "4e", 0, 0.5062, 0.25], ["Sr", "4e", 0, 0.0084, 0.25], ["In", "4c", 0.25, 0.25, 0], ["W", "4d", 0.25, 0.25, 0.5], ["O", "8f", 0.008, 0.2249, 0.5339], ["O", "8f", 0.2151, 0.2422, 0.2578], ["O", "8f", 0.2324, 0.4841, 0.4989]], "relaxed_in": "r²SCAN+U (U = 3 eV on W)", "starting_structure": "a calculated one from the Alexandria database"}, "ground_state": {"method": "r²SCAN+U", "program": "dft", "energy_above_hull_meV_per_atom": 41, "magnetic_order": "antiferromagnetic"}, "notes_on_the_results": {"notes": ["The anisotropy is not settled, since second variation couldn't be solved, and self-consistent runs alone aren't made for an order of so low a symmetry. The finest k-mesh has 60 points, with a smearing of 0.05 eV.", "The remaining notes are on the crystal's structure and ground state.", "The crystal's relaxation began in space group P-1 with 20 atoms in the primitive cell, and ended within 0.03 Å of the higher symmetry of space group C2/c."]}, "run_times": {"this_calculation": ["r²SCAN single point with force-theorem magnetic anisotropy, stopped by an error (20 atoms, 32 k-points, spin-polarised): 48 s on 16 vCPUs (AMD EPYC).", "r²SCAN single point, 2 runs (20 atoms, spin-polarised): 24 s (32 k-points) and 45 s (60 k-points) on 16 vCPUs.", "pymatgen, Ewald sums of magnetic dipoles: 2 s on 4 vCPUs (AMD EPYC).", "Together these used 31 vCPU-minutes."]}}